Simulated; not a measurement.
{"formula": "Ti2ZnN", "space_group": "P6_3/mmc", "property": "plasma frequency and Fermi velocity", "method": {"name": "r²SCAN", "program": "The DFT code and BoltzTraP2 26.3.1", "known_error": "In our tests on 28 metals, its plasma frequencies missed the measured ones by 13% in the median and were mostly too high, most of all in the magnets Fe and FeSn, at 1.7 and 2.6 times the measured."}, "notes": ["BoltzTraP2 interpolated the bands from 364 irreducible k-points. The sums over the Fermi surface are at 300 K, without spin–orbit coupling. The plasma frequency is Drude's, unscreened. All electrons are taken to have one mean free path λ, which isn't calculated. Correlations that make electrons heavier are left out."], "values": {"plasma_frequency_eV": 3.61, "rms_fermi_velocity_1e5_m_per_s": 3.76, "resistivity_times_mean_free_path_1e-16_ohm_m2": 14.9, "lowest_plasma_frequency_eV": 2.64, "highest_plasma_frequency_eV": 4.01, "resistivity_times_mean_free_path_along_best_axis_1e-16_ohm_m2": 12.2, "resistivity_times_mean_free_path_along_worst_axis_1e-16_ohm_m2": 26.9}, "structure": {"cell": {"a": 3.005, "c": 13.302}, "sites": [["Ti", "4f", "1/3", "2/3", 0.5846], ["Zn", "2c", "1/3", "2/3", 0.25], ["N", "2a", 0, 0, 0]], "relaxed_in": "r²SCAN", "starting_structure": "a calculated one from the Open Quantum Materials Database"}, "ground_state": {"method": "r²SCAN", "program": "dft", "energy_above_hull_meV_per_atom": 39, "magnetic_order": "none"}, "notes_on_the_results": {"notes": ["The plasma frequency is 4.01 eV in the ab plane and 2.64 along c, with a root mean square of 3.61.", "The resistivity times λ is 12.2 × 10⁻¹⁶ Ω m² in the ab plane and 26.9 along c, with a harmonic mean of 14.9.", "The remaining notes are on the crystal's structure and ground state.", "The crystal lies 39 meV per atom above another structure of this formula, one from the Materials Project in space group Cmcm."]}, "run_times": {"this_property": ["r²SCAN single point with band energies, 2 runs (8 atoms, 507 k-points): 6 s (bands at 81 k-points) and 13 s (bands at 156 k-points) on 4 vCPUs (AMD EPYC).", "r²SCAN single point with band energies, 3 runs (8 atoms, 507 k-points): from 4 s to 4 s (both of those: bands at 320 k-points) on 16 vCPUs (AMD EPYC), summing to 12 s.", "BoltzTraP2, band interpolation and Boltzmann transport, 3 runs (8 atoms, 6 bands): from 5 s (81 irreducible k-points) to 5 s (364 irreducible k-points) on 4 vCPUs (AMD EPYC), summing to 15 s.", "Together these used 5.5 vCPU-minutes."]}}